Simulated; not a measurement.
{"formula": "Zr2CrSi2", "space_group": "P4/mbm", "property": "magnetic ground state among collinear orders", "method": {"name": "r²SCAN", "program": "dft", "known_error": "On metals of V to Ni other than oxides and halides in our tests, it told rightly whether a magnet has a net moment or is an antiferromagnet in 82 of 96, made strong magnets' net moments 14% too large on average, and gave moments to 13 of 22 that have no magnetic order. Its competing phases and elements may have used any of our builds. Put on one zero, their energies agreed within 0.13 meV per atom in nine of ten, but about one magnetic run in fifty ended in another state."}, "notes": ["The moments are spins alone, and a site's is that within a sphere whose radius is about 0.4 of its atom's shortest bond.", "r²SCAN puts the magnetic metals Cr, Fe and Co too low in energy beside many of their compounds, so one that has been made can seem unstable, most of all where that element is among its competing phases.", "Plain r²SCAN's moments in the antiferromagnetic metals that we tested were about right where the measured ones are large, but 1 to 2 μB too high where those are about 2 μB or less. Plain r²SCAN also gives moments, small or large, to many metals that have no magnetic order."], "caution": "Some of these results are doubtful; see the notes after them.", "structure": {"cell": {"a": 6.568, "c": 3.971}, "sites": [["Zr", "4g", 0.1732, 0.6732, 0], ["Cr", "2b", 0, 0, 0.5], ["Si", "4h", 0.3694, 0.8694, 0.5]], "relaxed_in": "r²SCAN", "starting_structure": "a calculated one from the Alexandria database"}, "values": {"magnetic_order": "antiferromagnetic", "kind_of_order_is_decided_in_this_method": true, "net_moment_μB_per_formula_unit": 0.0, "site_moments_μB": {"Zr": [0.18, -0.18, 0.0], "Cr": [2.83, -2.83], "Si": [0.05, -0.05, 0.0]}, "list_of_orders": [{"order": "the ground state's order (spins opposed in none of the Cr–Cr pairs at 3.98 Å, half at 4.63 Å and all at 6.55 Å)", "energy_meV_per_magnetic_atom": -9.1}, {"order": "parallel spins", "energy_meV_per_magnetic_atom": 0}, {"order": "spins opposed in all of the Cr–Cr pairs at 3.98 Å, half at 4.63 Å and all at 6.55 Å", "energy_meV_per_magnetic_atom": 7.4}, {"order": "spins opposed in none of the Cr–Cr pairs at 3.98 Å, half at 4.63 Å and half at 6.55 Å", "energy_meV_per_magnetic_atom": 13.4}]}, "ground_state": {"method": "r²SCAN", "program": "dft", "energy_above_hull_meV_per_atom": 95}, "notes_on_the_results": {"notes": ["By their coarse meshes of k-points, the list's energies can be several meV off.", "Spins are parallel out to 3.97 Å, and opposed in half of the Cr–Cr pairs at 4.64 Å and in half at 6.11 Å. The spins form alternating (110) layers, 4.6 Å apart.", "This is the lowest state found from nine collinear starts. The list's distances and energies, per Cr, are from rougher runs with fewer k-points, on the structure relaxed from parallel spins. With the two compared states relaxed and with the full k-points, this state lies 12.6 meV per Cr below parallel spins. The list leaves out further states, from +37 up.", "In its magnetic order, a distortion strains the crystal by up to 0.3%, which is averaged out in the structure that is given."]}}